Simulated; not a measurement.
{"formula": "BaNd2CoO5", "space_group": "Immm", "property": "effective masses", "method": {"name": "r²SCAN+U without spin–orbit coupling or phonons, as the bare bands' conductivity masses, averaged over each edge's carriers at 300 K", "program": "Our DFT code and BoltzTraP2 26.3.1"}, "notes": ["A carrier's mass is the harmonic mean over directions.", "The distance to the next band is the least at one k-point, among the states within 0.1 eV of the edge.", "The masses are averaged over magnetic domains.", "Real 4f levels, which are left out, can lie within the gap, and then take the place of a band edge.", "The moments are held in their order, which a real crystal may have lost at 300 K. Another order, even of nearly the same energy, can halve or double a heavy mass.", "These masses can depend strongly on the U, and with the same U two codes differed by a quarter in one of our tests. Real carriers in such a crystal may hop as small polarons, which are left out.", "The remaining notes are on the crystal's structure and ground state.", "Nd is calculated as trivalent, with its 4f electrons held in the core, so their moment and levels are left out. Its PAW file is pslibrary's, regenerated with an added f projector that was set by agreement with VASP.", "In our tests on oxides, the gap in r²SCAN with a U missed measured ones by 0.5 eV on average, and was about as often too wide as too narrow.", "r²SCAN+U can choose the wrong magnetic order, or give one to a crystal that really has none."], "caution": "Some of these results are doubtful; see the notes after them.", "values": {"electron_mass_mₑ": 0.89, "electron_masses_by_direction_mₑ": {"along c": 0.6, "along b": 0.92, "along a": 1.6}, "electron_density_of_states_mass_mₑ": 0.91, "effective_density_of_conduction_states_at_300_K_per_cm3": 2.2e+19, "distance_to_the_next_conduction_band_of_its_spin_eV": 0.61, "hole_mass_mₑ": 5.3, "hole_masses_by_direction_mₑ": {"along a": 2.2, "along c": 12, "along b": 34}, "hole_density_of_states_mass_mₑ": 7.7, "effective_density_of_valence_states_at_300_K_per_cm3": 5.4e+20, "distance_to_the_next_valence_band_of_its_spin_eV": 0.22}, "structure": {"cell": {"a": 3.818, "b": 5.963, "c": 11.87}, "sites": [["Ba", "2a", 0, 0, 0], ["Nd", "4j", 0.5, 0, 0.2971], ["Co", "2c", 0.5, 0.5, 0], ["O", "2d", 0.5, 0, 0.5], ["O", "8l", 0, 0.2428, 0.3543]], "relaxed_in": "r²SCAN+U (U = 2.3 eV on Co)", "starting_structure": "a measured one from the Crystallography Open Database"}, "ground_state": {"method": "r²SCAN+U", "program": "our DFT code", "energy_above_hull_meV_per_atom": 0, "magnetic_order_without_4f_moments": "antiferromagnetic"}, "notes_on_the_results": {"notes": ["The magnetic cell is twice as large as the crystal's primitive cell. That folds the bands, so the next band can be the same one, brought from another wavevector."], "on_the_method": {"known_error": "We have no test on magnets or on bands as narrow as its holes', whose masses depend strongly on the functional and the U, and whose real carriers often hop as small polarons."}}, "run_times": {"this_property": ["Our DFT code, r²SCAN+U single point with band energies, 5 runs (18 atoms, 162 k-points, spin-polarised): from 31 s (bands at 72 k-points) to 86 s (bands at 277 k-points) on 16 vCPUs (AMD EPYC), summing to 4.6 min.", "BoltzTraP2, band interpolation and Boltzmann transport (18 atoms, 8 bands, 484 irreducible k-points): 8 s on 4 vCPUs (AMD EPYC).", "Together these used 74 vCPU-minutes."]}}